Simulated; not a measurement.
{"formula": "La7PdCl12", "space_group": "P-1", "property": "magnetic ground state among collinear orders", "method": {"name": "r²SCAN+rVV10", "program": "dft", "known_error": "On insulators without a U in our tests, it told rightly whether a magnet has a net moment or is an antiferromagnet in 124 of 135, missed measured ordered moments by 0.4 μB on average, and gave an order to 9 of 22 that really have none. Its competing phases and elements may have used any of our builds. Put on one zero, their energies agreed within 0.13 meV per atom in nine of ten, but about one magnetic run in fifty ended in another state."}, "notes": ["The moments are spins alone, and a site's is that within a sphere whose radius is about 0.4 of its atom's shortest bond.", "A label such as La5 counts that element's sites, in the structure's order."], "caution": "Some of these results are doubtful; see the notes after them.", "values": {"magnetic_order": "ferromagnetic", "kind_of_order_is_decided_in_this_method": false, "net_moment_μB_per_formula_unit": 3.0, "magnetisation_T": 0.059, "site_moments_μB": {"La5": 0.5, "La1": 0.15, "La6": 0.05, "La7": 0.11, "La2": 0.12, "La3": 0.12, "La4": 0.09, "Pd1": 0.05, "Pd2": 0.04}, "list_of_orders_from_another_structure_or_filling": [{"order": "spins opposed in half of the La–La pairs at 8.79 Å and half at 9.37 Å", "energy_meV_per_magnetic_atom": -10.3}, {"order": "spins opposed in none of the La–La pairs at 8.79 Å and 2/3 at 9.37 Å", "energy_meV_per_magnetic_atom": -1.1}, {"order": "parallel spins", "energy_meV_per_magnetic_atom": 0}, {"order": "spins opposed in all of the La–La pairs at 8.79 Å and 1/3 at 9.37 Å", "energy_meV_per_magnetic_atom": 8.0}]}, "structure": {"cell": {"a": 9.303, "b": 9.561, "c": 14.44, "alpha": 93.12, "beta": 92.83, "gamma": 112.38}, "sites": [["La", "2i", 0.1012, 0.0002, 0.7966], ["La", "2i", 0.1441, 0.3472, 0.0184], ["La", "2i", 0.1993, 0.5094, 0.4004], ["La", "2i", 0.2802, 0.9917, 0.0614], ["La", "2i", 0.2857, 0.2744, 0.2337], ["La", "2i", 0.3663, 0.4385, 0.6591], ["La", "2i", 0.3822, 0.15, 0.4439], ["Pd", "1a", 0, 0, 0], ["Pd", "1h", 0.5, 0.5, 0.5], ["Cl", "2i", 0.0014, 0.6661, 0.7997], ["Cl", "2i", 0.0745, 0.4193, 0.5813], ["Cl", "2i", 0.0838, 0.1766, 0.3904], ["Cl", "2i", 0.1632, 0.6651, 0.0411], ["Cl", "2i", 0.1909, 0.9451, 0.2532], ["Cl", "2i", 0.2043, 0.3323, 0.8266], ["Cl", "2i", 0.2777, 0.1149, 0.6298], ["Cl", "2i", 0.3233, 0.8295, 0.4682], ["Cl", "2i", 0.3774, 0.6067, 0.2413], ["Cl", "2i", 0.4004, 0.0155, 0.8807], ["Cl", "2i", 0.4198, 0.7559, 0.7054], ["Cl", "2i", 0.4411, 0.3236, 0.058]], "relaxed_in": "r²SCAN+rVV10", "starting_structure": "a calculated one from the Alexandria database"}, "ground_state": {"method": "r²SCAN+rVV10", "program": "dft", "energy_above_hull_meV_per_atom": 75}, "notes_on_the_results": {"notes": ["By their coarse meshes of k-points, the list's energies can be several meV off.", "The runs in the list of orders had another structure, spin state or filling of the orbitals than the ground state, so their energies don't measure the coupling of its spins.", "The crystal's relaxation began in space group R-3 with 20 atoms in the primitive cell, and didn't keep that symmetry.", "The magnetic order is undecided, since an order that lay near or below parallel spins in rougher runs has no final run on this structure. The values are for the lowest that has one.", "This is the lowest state found from eight collinear starts. The list's distances and energies, per magnetic atom, are from rougher runs with fewer k-points, on the structure to which parallel spins first relaxed. With the two compared states relaxed and with the full k-points, the best other state lies 39 meV per magnetic atom higher. Most of the moment lies outside the spheres of the atoms that count as magnetic, so these energies aren't couplings between those atoms' spins. The list leaves out further states, from +113 up. The atoms that count as magnetic here are 1/7 of the La.", "Parallel spins gain 155 meV per magnetic atom on leaving the crystal's symmetry, under which the electrons share a degenerate level's orbitals equally. That comes from filling some of those orbitals rather than others, together with the distortion, and mostly from the filling if the atoms hardly move.", "Another order, which lay 1.1 meV per magnetic atom below parallel spins in the rougher runs, has no final run on this state's structure. So their lead may be smaller.", "In r²SCAN+rVV10, a gap as narrow as this crystal's is often half the real one, or less."]}}